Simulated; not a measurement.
{"material": "amorphous In₃₉Zn₃₂Sn₂₉ oxide", "family": "amorphous oxide semiconductors", "design": {"base": "Zn", "second": "Sn", "second_percent": 29, "third": "In", "third_percent": 39, "fourth": null, "fourth_percent": 0}, "nominal_atomic_percent": {"In": 15.69, "O": 59.76, "Sn": 11.67, "Zn": 12.88}, "method": "One cell of this glass, which learned potentials quenched from the melt and DFT then relaxed. One cell's values scatter about the glass's. Springs kept the hot anions from pairing. So fast a quench leaves more disorder than a real glass has, and the composition may really crystallise or unmix. VASP then calculated the cells in r²SCAN+rVV10 at one k-point, without spin. A cell counts as relaxed if no force is over 0.15 eV/Å. A learned potential proposes how the ions follow a strain or a field, and directions in which it slides are pinned. That can leave one cell's modulus a fifth too high. The moduli are Voigt's averages, an upper bound. Neighbours are counted within 1.32 times the cation's usual distance to its three nearest anions, and their means are over the cations. The mean bond length averages each kind of bond's median. The formation energy is from the elements' crystals and molecules, whose runs had their own cutoff and k-meshes, with no correction. The electrons' responses are plain r²SCAN's. ε∞ is from our DFT code, by perturbation theory on a 3×3×3 mesh, with the cells as VASP had relaxed them. The ions' part of κ is VASP's, with Born charges from a finite field at one k-point. The spectrum is VASP's, of independent electrons on a 3×3×3 mesh, with the empty bands raised by HSE06's shift. Tauc's line is fitted where α is 30,000 to 200,000 per cm, and no gap is given where it ends well below the cells' lowest transitions. The index is at 633 nm, from our DFT code's ε∞, with that spectrum's dispersion.", "check_against_measurements": {"summary": "Against measurements on dense films and bulk glasses of oxides and oxynitrides, this method's mean error, and its root-mean-square error in a change, were: density 1% low and 5% (45 cases); Young's modulus 18% low and 21% (29 cases); index 1% high and 3% (34 cases); dielectric constant κ 3% low and 37% (76 cases); Tauc gap 13% low and 23% (31 cases, and 1 with no value). Over amorphous materials of all sorts, they were 1% high and 2% for 50 bond lengths, and 1% high and 13% for 53 coordination numbers. No formation energy or thermal conductivity was compared. Those cases had ε∞ from VASP's finite field at one k-point, so the index and κ with our DFT code's ε∞ haven't been compared with measurements.", "properties": {"density": {"bar": "met", "least_change_taken_as_resolved": "12%"}, "Young's modulus": {"bar": "missed, with an error in a change of 21% (23% among films), against a bar of 11% and 64% for predicting no change", "least_change_taken_as_resolved": "26%"}, "refractive index": {"bar": "missed, with an error in a change of 4.1% among films, against a bar of 3.5% and 19% for predicting no change", "least_change_taken_as_resolved": "7%"}, "dielectric constant κ": {"bar": "missed, with an error in a change of 37% (45% among films), against a bar of 15% and 90% for predicting no change", "least_change_taken_as_resolved": "57%"}, "mean bond length": {"bar": "missed, with an error in a change of 2.7% among films, against a bar of 2% and 22% for predicting no change", "least_change_taken_as_resolved": "4%"}, "mean coordination number": {"bar": "missed, with an error in a change of 13% (15% among films), against a bar of 10% and 69% for predicting no change", "least_change_taken_as_resolved": "17%"}}}, "atoms_in_the_cell": {"In": 16, "O": 61, "Sn": 12, "Zn": 13}, "density_g_per_cm3": 6.548, "youngs_modulus_gpa": 115.226, "mean_coordination": 5.341, "mean_bond_length_angstrom": 2.095, "formation_energy_ev_per_atom": -1.722, "static_dielectric_constant": 14.548, "refractive_index": 2.178, "bulk_modulus_gpa": 106.022, "shear_modulus_gpa": 43.684, "electronic_dielectric_constant": 4.437, "hse06_gap_between_levels_at_gamma_ev": 2.054, "failures": [], "structure_from_the_learned_potential": {"cubic_cell_side_angstrom": 10.9, "positions_angstrom": {"In": [[3.207, 7.617, 1.121], [2.867, 9.878, 9.409], [6.471, 7.774, 5.215], [4.365, 4.628, 2.34], [7.993, 6.262, 8.054], [0.394, 7.419, 10.479], [10.571, 0.41, 9.117], [4.755, 10.675, 2.487], [7.99, 0.594, 6.437], [7.176, 4.886, 3.903], [3.307, 2.183, 0.199], [9.001, 5.315, 0.764], [1.228, 4.909, 2.274], [8.509, 10.168, 3.637], [4.907, 2.607, 5.233], [3.146, 7.842, 4.231]], "O": [[5.898, 3.389, 3.08], [9.99, 10.544, 6.925], [3.65, 0.904, 9.423], [5.011, 1.072, 0.856], [8.434, 1.924, 1.093], [4.281, 8.631, 10.39], [1.527, 6.759, 8.819], [9.029, 4.123, 4.49], [8.667, 1.164, 4.452], [7.63, 9.579, 5.8], [5.686, 6.379, 3.766], [6.75, 6.92, 9.716], [5.963, 6.902, 7.084], [9.821, 2.506, 9.356], [0.353, 2.777, 3.125], [7.906, 6.09, 2.265], [4.096, 1.044, 4.003], [9.523, 9.995, 10.282], [6.698, 4.43, 8.444], [0.641, 1.036, 0.138], [9.446, 6.553, 10.087], [1.841, 8.577, 2.715], [3.146, 0.571, 6.736], [4.754, 9.051, 5.086], [7.323, 8.518, 3.454], [0.484, 3.932, 5.912], [7.418, 4.169, 0.134], [0.909, 1.125, 4.89], [1.834, 9.107, 5.633], [2.341, 0.362, 2.106], [2.987, 6.101, 2.85], [7.327, 0.804, 9.875], [2.188, 3.402, 9.615], [1.73, 9.077, 0.028], [6.928, 0.154, 2.375], [2.778, 6.456, 5.869], [9.095, 2.315, 6.699], [4.626, 3.839, 0.278], [1.84, 6.093, 0.472], [1.138, 9.698, 8.241], [5.932, 1.044, 6.344], [9.349, 4.871, 7.332], [10.864, 7.18, 6.501], [0.15, 5.981, 3.747], [3.581, 8.662, 7.713], [8.405, 6.766, 5.623], [8.627, 8.22, 8.089], [2.596, 3.243, 1.859], [4.622, 8.624, 2.367], [3.157, 3.527, 4.316], [3.773, 3.571, 6.944], [0.918, 1.562, 7.774], [6.31, 4.121, 5.731], [7.322, 8.901, 0.633], [9.889, 10.862, 2.089], [4.34, 5.888, 9.034], [10.49, 8.274, 1.367], [10.654, 4.122, 0.934], [5.195, 6.29, 1.006], [5.742, 9.833, 8.299], [10.073, 9.043, 4.46]], "Sn": [[2.27, 1.887, 3.456], [8.161, 10.797, 0.665], [6.442, 7.561, 2.01], [10.103, 5.561, 5.504], [9.402, 8.618, 6.31], [1.198, 10.84, 6.477], [10.157, 2.437, 4.821], [0.772, 10.047, 1.508], [5.832, 5.109, 10.258], [1.82, 7.725, 7.124], [4.724, 10.308, 6.606], [5.19, 7.848, 8.758]], "Zn": [[8.043, 2.608, 10.105], [10.573, 3.243, 7.699], [10.287, 1.98, 1.61], [5.517, 0.34, 9.811], [2.572, 5.303, 9.661], [8.434, 8.316, 10.034], [0.482, 3.043, 10.379], [6.584, 2.112, 1.823], [5.109, 5.008, 7.234], [10.89, 7.817, 3.223], [2.422, 4.542, 5.786], [2.832, 2.216, 8.015], [7.744, 3.666, 6.927]]}}, "structure_relaxed_by_dft": {"cubic_cell_side_angstrom": 10.886, "positions_angstrom": {"In": [[3.196, 7.604, 1.111], [2.861, 9.868, 9.391], [6.457, 7.755, 5.216], [4.354, 4.627, 2.362], [8.011, 6.24, 8.089], [0.386, 7.401, 10.452], [10.56, 0.418, 9.106], [4.755, 10.661, 2.489], [7.981, 0.59, 6.45], [7.172, 4.89, 3.916], [3.293, 2.176, 0.195], [8.988, 5.315, 0.779], [1.221, 4.905, 2.271], [8.487, 10.158, 3.624], [4.912, 2.607, 5.218], [3.144, 7.837, 4.216]], "O": [[5.895, 3.388, 3.091], [9.977, 10.528, 6.919], [3.64, 0.905, 9.402], [5.003, 1.067, 0.847], [8.426, 1.924, 1.081], [4.275, 8.621, 10.38], [1.511, 6.736, 8.794], [9.024, 4.114, 4.47], [8.656, 1.156, 4.457], [7.608, 9.563, 5.801], [5.658, 6.359, 3.771], [6.745, 6.908, 9.728], [5.978, 6.888, 7.09], [9.812, 2.504, 9.343], [0.352, 2.783, 3.126], [7.881, 6.087, 2.269], [4.094, 1.044, 4.001], [9.515, 9.988, 10.271], [6.697, 4.404, 8.457], [0.654, 1.035, 0.137], [9.425, 6.519, 10.055], [1.829, 8.58, 2.706], [3.146, 0.56, 6.722], [4.749, 9.044, 5.071], [7.292, 8.514, 3.454], [0.493, 3.923, 5.899], [7.4, 4.167, 0.162], [0.912, 1.122, 4.881], [1.841, 9.092, 5.609], [2.34, 0.36, 2.106], [2.966, 6.101, 2.851], [7.325, 0.81, 9.836], [2.181, 3.396, 9.597], [1.719, 9.063, 0.014], [6.914, 0.16, 2.371], [2.789, 6.45, 5.86], [9.09, 2.308, 6.697], [4.617, 3.823, 0.294], [1.828, 6.08, 0.465], [1.132, 9.663, 8.22], [5.931, 1.049, 6.333], [9.347, 4.862, 7.322], [10.857, 7.177, 6.476], [0.14, 5.974, 3.734], [3.586, 8.64, 7.703], [8.397, 6.751, 5.598], [8.626, 8.204, 8.083], [2.586, 3.237, 1.853], [4.603, 8.611, 2.367], [3.164, 3.534, 4.299], [3.778, 3.567, 6.929], [0.923, 1.554, 7.758], [6.306, 4.12, 5.734], [7.295, 8.902, 0.625], [9.88, 10.843, 2.088], [4.336, 5.883, 9.025], [10.459, 8.245, 1.348], [10.636, 4.12, 0.939], [5.176, 6.28, 1.009], [5.749, 9.818, 8.29], [10.055, 9.042, 4.451]], "Sn": [[2.268, 1.886, 3.45], [8.141, 10.793, 0.655], [6.424, 7.558, 2.0], [10.096, 5.551, 5.492], [9.383, 8.605, 6.298], [1.2, 10.819, 6.461], [10.143, 2.429, 4.819], [0.771, 10.03, 1.502], [5.816, 5.096, 10.258], [1.824, 7.716, 7.11], [4.732, 10.295, 6.597], [5.192, 7.838, 8.756]], "Zn": [[8.03, 2.626, 10.076], [10.574, 3.241, 7.688], [10.277, 1.971, 1.619], [5.507, 0.353, 9.797], [2.565, 5.291, 9.639], [8.426, 8.31, 10.029], [0.475, 3.055, 10.373], [6.57, 2.132, 1.808], [5.107, 5.008, 7.226], [10.867, 7.812, 3.216], [2.427, 4.541, 5.778], [2.833, 2.22, 7.993], [7.734, 3.651, 6.929]]}}, "run_times": ["r²SCAN response to a field in our DFT code, 4 runs (99 to 102 atoms): 27 to 36 s each on one H100."]}